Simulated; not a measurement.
{"formula": "K2Pu(BO3)2", "space_group": "R-3m", "property": "effective masses", "method": {"name": "r²SCAN without spin–orbit coupling or phonons, as the bare bands' conductivity masses, averaged over each edge's carriers at 300 K", "program": "The DFT code and BoltzTraP2 26.3.1", "known_error": "We have no test on magnets or on bands as narrow as its electrons', whose masses depend strongly on the functional, and whose real carriers often hop as small polarons."}, "notes": ["A carrier's mass is the harmonic mean over directions.", "The distance to the next band is the least at one k-point, among the states within 0.1 eV of the edge.", "The masses are averaged over magnetic domains.", "A density-of-states mass is that of one band with both spins which would hold as many carriers.", "The moments are held in their order, which a real crystal may have lost at 300 K. Another order, even of nearly the same energy, can halve or double a heavy mass.", "Values are capped at 50 mₑ. A heavier mass is only rough, and the interpolation's noise can make it far too light.", "In reality an actinide's 5f bands are much changed by spin–orbit coupling and by correlation, which are left out, so the figures for any edge that is made of them are only a rough guide.", "Coordinates of k are in the reciprocal axes of the conventional cell.", "The remaining notes are on the crystal's structure and ground state.", "A partly filled 5f shell has several states in r²SCAN, and a calculation can end in one that is up to 0.1 eV per atom above the lowest, with another gap and another ranking of the magnetic orders.", "r²SCAN puts the filled 5f levels of plutonium too high and the empty ones too low, so the real gap may be much wider than r²SCAN's, as it was by 1.5 to 2 eV in our tests of three dioxides.", "With spin–orbit coupling a gap in r²SCAN is usually too narrow, so it needn't be nearer the real one than the gap without.", "r²SCAN can choose the wrong magnetic order, or give one to a crystal that really has none."], "caution": "Some of these results are doubtful; see the notes after them.", "structure": {"cell": {"a": 5.464, "c": 17.869}, "sites": [["K", "6c", 0, 0, 0.2094], ["Pu", "3a", 0, 0, 0], ["B", "6c", 0, 0, 0.4082], ["O", "18h", 0.1456, 0.8544, 0.5914]], "relaxed_in": "r²SCAN", "starting_structure": "a calculated one from the Alexandria database"}, "values": {"electron_mass_mₑ": 4.9, "electron_masses_by_direction_mₑ": {"in the ab plane": 3.8, "along c": 13}, "electron_density_of_states_mass_mₑ": 2.8, "effective_density_of_conduction_states_at_300_K_per_cm3": 1.2e+20, "conduction_bottom_at": "zone-boundary point k = (0, 0, 1.5)", "distance_to_the_next_conduction_band_of_its_spin_eV": 0.37, "distance_to_the_conduction_bottom_of_the_other_spin_eV": 1.0, "hole_mass_mₑ": 2.3, "hole_masses_by_direction_mₑ": {"in the ab plane": 1.5, "along c": "over 50"}, "hole_density_of_states_mass_mₑ": 3.0, "effective_density_of_valence_states_at_300_K_per_cm3": 1.3e+20, "valence_top_at": "zone-boundary point k = (0, 0, 1.5)", "distance_to_the_next_valence_band_of_its_spin_eV": 0.28, "distance_to_the_valence_top_of_the_other_spin_eV": 0.94}, "ground_state": {"method": "r²SCAN", "program": "dft", "energy_above_hull_meV_per_atom": 34, "magnetic_order": "ferromagnetic", "kind_of_order_is_decided_in_this_method": false}, "notes_on_the_results": {"notes": ["Holes, whose edge lies at the zone-boundary point k = (0, 0, 1.5): 1.52 mₑ in the ab plane and 130 along c, with a harmonic mean of 2.27. Their density-of-states mass, that of one band with both spins which would hold as many carriers as all their valleys do, is 3.01 mₑ. At the edge's own wavevector, the next band of its spin lies 0.41 eV lower. Among the states within 0.1 eV of the edge, that vertical distance falls to about 0.28 eV. The other spin's edge lies about 0.94 eV lower.", "The gap of these bands, 1.04 eV, is well under HSE06's, 2.77, so their edges may be other states than the real ones, or have other shapes.", "The remaining notes are on the crystal's structure and ground state.", "The ground state's moments on plutonium are the spins alone, without the orbital moments that spin–orbit coupling brings. The real moments on plutonium, and their order, may be quite different, or they may vanish.", "The magnetic order is undecided, since an order that lay near or below parallel spins in rougher runs has no final run on this structure.", "A distortion to a lower symmetry strains the crystal by up to 0.5% and shifts atoms by up to 0.03 Å, which is averaged out in the structure that is given."]}, "run_times": {"this_property": ["r²SCAN single point with band energies, 5 runs (11 atoms, 245 k-points, spin-polarised): from 23 s to 61 s (both of those: bands at 320 k-points) on 16 vCPUs, summing to 3.1 min.", "BoltzTraP2, band interpolation and Boltzmann transport (11 atoms, 4 bands, 607 irreducible k-points): 7 s on 4 vCPUs (AMD EPYC).", "Together these used 51 vCPU-minutes."]}}